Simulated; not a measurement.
{"property": "how strain changes a hop's barrier", "host": "monoclinic HfO2", "formula": "HfO2", "defect": "Si on a site of Hf paired with a vacancy of Hf", "symbol": "Si_Hf–v_Hf", "method": "Plane-wave PAW DFT, in a supercell of 144 sites with one k-point away from Γ, Gaussian smearing of 0.01 eV and no symmetry, at 0 K and without vibrations, dispersion or spin–orbit coupling. The starts are the lowest form and the highest saddle of the lowest path for long-range travel that a search with elastic bands had found in r²SCAN, without strain and with an older build. That path keeps the vacancy within 5.2 Å of the guest. r²SCAN relaxed the atoms to 0.005 eV/Å without strain, and to 0.01 at each strain of the series. The saddle, to twice those forces, came from a minimum-mode search that tested its curvature and order once but not its ends, and was mostly followed by relaxations across that mode and our own Newton steps along it. HSE06 and PBEsol each moved the atoms again, without strain. Each method has its own lattice and elastic constants, and its cutoff's middle is 570 eV in r²SCAN, 510 eV in HSE06 and 510 eV in PBEsol. Each relaxed cell was searched for lower electronic states. A strained one starts from the unstrained structure and magnetic order, so another form may come lower under strain. Dipoles come from the stress less the perfect supercell's, averaged over the defect's own symmetry. Charged formation energies have Kumagai and Oba's correction, with r²SCAN's static permittivity and its slope in the strain. Their dipoles take the band edge's own slope, in place of the program's estimated offset. A barrier is a plain difference of energies.", "known_error": "This kind missed its check against measurements. The main methods missed five measured migration volumes, all small, by 93% of their mean size on average. Only one was in a host with a gap, germanium, where r²SCAN has the right sign but over twice the size. No saddle's anisotropy was checked. A migration volume can depend on the supercell's size, mostly in oxides and Ge. In r²SCAN a larger supercell changed 13 of 77 migration volumes by over 10% and 0.5 Å³, with a median of 19% among those. Ten of them were among the 32 in oxides, and two among the five in Ge.", "definitions": "Strain and stress are positive in tension. The conventional cell's a lies along x and its b in the plane of x and y, and tensors are listed as xx, yy, zz, yz, xz and xy. The elastic dipole is minus the formation energy's slope in the strain, with the atoms' chemical potentials fixed. The relaxation volume is that energy's slope in the pressure, where 1 Å³ is 6.24 meV/GPa. It's the crystal's change of volume at a fixed number of sites. An atom's listed neighbours are only its nearest, and may leave out bonds that are over about a tenth longer. So these volumes and the series leave out the new site that a vacancy's atom may take elsewhere, which its formation volume and enthalpy would include. A charged defect's values depend on where its electrons go, and have the Fermi level tied to the valence band's top unless they name the conduction band. Where a strain splits either edge, dipoles and slopes take its mean. The barrier is the saddle's energy over the lowest form's, which needn't lie beside it, and leaves out the defect's formation. The migration dipole is the saddle's less the mean over the lowest form's orientations, and a positive migration volume means that pressure raises the barrier. Under biaxial strain the crystal is a film on the named plane with a free face, and under uniaxial stress a bar along the named direction with free sides, both by linear elasticity.", "notes": ["Another saddle on the path lay within 0.15 eV of this one, and could become the highest under strain.", "This charge needn't be the stable one at a given Fermi level.", "The series changes the barrier by more than the margin at which the search met another path's top. No such rival was strained, so at the larger strains this needn't be the barrier to travel.", "Without strain, one such path runs only along one line, or any equivalent one, and the search found none as low that spreads further.", "In r²SCAN the correction for the charge's images gives +4 Å³ of the relaxation volume of the saddle, which is less sure for that.", "At a biaxial strain of -2% in r²SCAN, the saddle may have changed its form, as an atom moved 0.42 Å and its energy is 26 meV higher than the stresses account for."], "host_crystal": {"space_group": "P2_1/c", "a_b_c_Å": {"r²SCAN": [5.113, 5.182, 5.295], "HSE06": [5.127, 5.174, 5.302], "PBEsol": [5.096, 5.177, 5.271]}, "β_in_r²SCAN_degrees": 99.5, "volume_per_atom_Å3": {"r²SCAN": 11.53, "HSE06": 11.56, "PBEsol": 11.43}, "bulk_modulus_GPa": {"r²SCAN": 195, "HSE06": 209, "PBEsol": 185}, "elastic_constants_in_r²SCAN_GPa": {"C11": 346, "C12": 180, "C13": 97, "C15": 48, "C22": 431, "C23": 173, "C25": -9, "C33": 280, "C35": 8, "C44": 96, "C46": -11, "C55": 100, "C66": 142}, "band_gap_eV": {"r²SCAN": 4.59, "HSE06": 5.72, "PBEsol": 3.97}, "gap_under_pressure_meV_per_GPa": {"r²SCAN": 5.4, "HSE06": 0.4, "PBEsol": 9.3}}, "lowest_form": {"charge": -4, "net_spin_μB": 0, "structure_in_r²SCAN": {"point_group_within_0.1_Å": "1", "in_words": "One Si lies between the sites, with 4 O at 1.58 to 1.72 Å. A site of Hf, which in the perfect crystal has 7 neighbours at a mean 2.15 Å, is empty, with 7 O at 2.09 to 2.48 Å from its middle. The host's other largest moves are O by 0.31 Å.", "nearest_atoms_Å": ["Si 0.31 0.45 -0.30", "O 0.46 -1.02 -0.84", "O -0.63 0.73 0.94", "O -0.09 1.48 -1.54", "O 1.89 1.08 -0.03", "O -0.09 -2.08 1.94", "O -2.11 -1.59 -2.49", "O 1.80 1.12 2.81", "O -2.60 1.13 -2.68", "O -2.61 -1.69 0.32", "O -3.17 1.23 0.20", "O 2.86 -1.70 0.09", "O 2.36 -1.60 3.01"]}, "Bader_charges_and_volumes_in_r²SCAN": "Si +3.32 e and 2.9 Å³; the perfect host's Hf +2.73 e and 9.8 Å³; the perfect host's O -1.36 e and 12.4 Å³", "elastic_dipole_eV": {"r²SCAN": [22.3, 5.8, 8.5, 0.6, -4.2, 2.2], "HSE06": [22.5, 7.7, 6.0, 0.6, -4.1, 2.7], "PBEsol": [23.5, 5.5, 12.0, 0.5, -4.7, 1.8]}, "relaxation_volume_Å3": {"r²SCAN": 12.4, "HSE06": 10.4, "PBEsol": 15.4}, "relaxation_volume_with_the_Fermi_level_at_the_conduction_band_Å3": {"r²SCAN": 8.9, "HSE06": 10.2, "PBEsol": 9.4}}, "hop": {"largest_moves_between_its_ends": "Hf by (-0.2, -1.9, -1.2) Å", "migration_dipole_eV": {"r²SCAN": [-5.2, -24.0, -19.1, -7.7, 10.7, 1.2], "HSE06": [-3.6, -22.9, -18.3, -7.3, 10.1, 1.4], "PBEsol": [-6.1, -24.1, -18.9, -7.7, 10.4, 1.0]}, "migration_volume_Å3": {"r²SCAN": -13.3, "HSE06": -11.3, "PBEsol": -14.5}, "slopes_of_the_barrier": {"meV_per_%_of_biaxial_strain": {"(0 0 1)": {"r²SCAN": 143, "HSE06": 132, "PBEsol": 156}}, "meV_per_%_of_strain_under_uniaxial_stress": {"[1 0 0]": {"r²SCAN": -5, "HSE06": -27, "PBEsol": 5}}}, "classical_rates_with_an_assumed_prefactor_of_1e13_per_s": {"at_400_°C": {"log10_of_hops_per_s": {"r²SCAN": -23.3, "HSE06": -24.6, "PBEsol": -19.7}, "factor_at_1_GPa_of_pressure": {"r²SCAN": 4.2, "HSE06": 3.4, "PBEsol": 4.7}, "range_of_the_methods_in_decades": 4.9}, "at_1000_°C": {"log10_of_hops_per_s": {"r²SCAN": -6.2, "HSE06": -6.9, "PBEsol": -4.3}, "factor_at_1_GPa_of_pressure": {"r²SCAN": 2.1, "HSE06": 1.9, "PBEsol": 2.3}, "range_of_the_methods_in_decades": 2.6}}}, "agreement_of_the_methods": "Each of the defect's volumes and slopes has 3 methods. Of the 7 that aren't close to zero, they differ on the sign of 2 (the volume of the saddle and the uniaxial slope for the barrier on [1 0 0]), and their range is a median 32% of the largest size.", "series_in_r²SCAN": {"hydrostatic_pressure": {"volume_change_%": [-1.5, 0.0, 1.5], "pressure_GPa": [2.81, 0.0, -3.03], "lowest_form": {"mean_distance_from_Si_to_its_4_nearest_O_Å": [1.633, 1.634, 1.636], "mean_distance_from_an_empty_site_of_Hf_to_its_neighbours_Å": [2.253, 2.273, 2.294]}, "barrier_eV": [4.583, 5.056]}, "biaxial_strain_on_(0 0 1)": {"strain_%": [-2.0, -1.0, 0.0, 1.0, 2.0], "stress_GPa": [-8.93, -4.41, 0.0, 4.25, 8.31], "volume_change_per_unit_strain": 1.05, "lowest_form": {"mean_distance_from_Si_to_its_4_nearest_O_Å": [1.629, 1.631, 1.634, 1.637, 1.64], "mean_distance_from_an_empty_site_of_Hf_to_its_neighbours_Å": [2.242, 2.256, 2.273, 2.29, 2.308]}, "barrier_eV": [4.452, 4.682, 4.965, 5.017]}, "uniaxial_stress_along_[1 0 0]": {"strain_%": [-1.0, 0.0, 1.0], "stress_GPa": [-2.36, 0.0, 2.48], "volume_change_per_unit_strain": 0.52, "lowest_form": {"mean_distance_from_Si_to_its_4_nearest_O_Å": [1.634, 1.634, 1.634], "mean_distance_from_an_empty_site_of_Hf_to_its_neighbours_Å": [2.268, 2.273, 2.279]}, "barrier_eV": [4.843, 4.831]}}, "run_times": ["r²SCAN relaxation and search for lower states of the perfect supercell, in the DFT code (144 atoms): 178 s on 16 vCPUs (AMD EPYC).", "r²SCAN relaxation and search for lower states, in the DFT code (143 atoms): 235 s on 16 vCPUs (AMD EPYC).", "r²SCAN relaxations and searches for lower states under strain of the perfect supercell, in the DFT code, 3 runs (144 atoms): 237 to 475 s each on 16 vCPUs (AMD EPYC).", "r²SCAN relaxations and searches for lower states under strain, in the DFT code (143 atoms): 2,016 s on 16 vCPUs (AMD EPYC).", "r²SCAN saddle search and search for lower states, in the DFT code (143 atoms): 771 s on 16 vCPUs (AMD EPYC).", "r²SCAN saddle searches and searches for lower states under strain, in the DFT code (143 atoms): 3,443 s on 16 vCPUs (AMD EPYC).", "HSE06 relaxation and search for lower states of the perfect supercell, in the DFT code (144 atoms): 42 s on one H200.", "HSE06 relaxation and search for lower states, in the DFT code (143 atoms): 48 s on one H200.", "HSE06 saddle search and search for lower states, in the DFT code (143 atoms): 63 s on one H200.", "PBEsol relaxation and search for lower states of the perfect supercell, in the DFT code (144 atoms): 105 s on 8 vCPUs (AMD EPYC).", "PBEsol relaxation and search for lower states, in the DFT code (143 atoms): 193 s on 8 vCPUs (AMD EPYC).", "PBEsol saddle search and search for lower states, in the DFT code (143 atoms): 268 s on 8 vCPUs (AMD EPYC)."]}